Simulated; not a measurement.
{"series": "Loss of OMe from MMe2(OMe) as a radical, in the gas", "what_changes": "the central atom, M", "about": "These values are gathered from the members' own records, and the series may have further members that aren't given here. A pair of members is compared in the methods that have both. The methods disagree on it if two put it in opposite orders, each by more than any stated margin, and it's otherwise too close to tell if one is within that margin. Signs are counted likewise. A percentage is null where the mean size is within the margin. Agreement between methods doesn't show that they're right.", "quantities": [{"quantity": "the reaction's enthalpy at 298 K, in kJ/mol", "methods_and_checks": ["Single points, in Gaussian bases, on PBE0-D3(BJ) structures, with shared vibrational and spin–orbit terms. CCSD(T) is in a triple-zeta basis, with MP2's correction to quadruple zeta. A member may never have been made. The check that follows covers only the members that are marked as within it. On 36 measured main-group bond enthalpies (nearly all to H, halogens or alkyls, and none of them to Ga or In), ωB97M-V is off by a mean of 10 kJ/mol (3.1%), and passes the marks that were set beforehand."], "members": [{"member": "BMe2(OMe)", "ωB97M-V": 570.2, "PBE0-D3(BJ)": 543.8, "r²SCAN-D4": 532.3, "ωB97M(2)": 574.2, "CCSD(T)": 574.5}, {"member": "AlMe2(OMe)", "ωB97M-V": 489.5, "PBE0-D3(BJ)": 456.7, "r²SCAN-D4": 457.1, "ωB97M(2)": 489.5, "CCSD(T)": 493.0}, {"member": "GaMe2(OMe)", "ωB97M-V": 391.4, "PBE0-D3(BJ)": 376.0, "r²SCAN-D4": 374.5, "ωB97M(2)": 403.3, "CCSD(T)": 408.4}, {"member": "InMe2(OMe)", "ωB97M-V": 327.0, "PBE0-D3(BJ)": 309.5, "r²SCAN-D4": 307.3, "ωB97M(2)": 335.3, "CCSD(T)": 337.0}, {"member": "PMe2(OMe)", "ωB97M-V": 352.3, "PBE0-D3(BJ)": 328.8, "r²SCAN-D4": 320.7, "ωB97M(2)": 357.5, "CCSD(T)": 354.3}, {"member": "AsMe2(OMe)", "ωB97M-V": 293.2, "PBE0-D3(BJ)": 280.7, "r²SCAN-D4": 276.3, "ωB97M(2)": 306.2, "CCSD(T)": 302.2}, {"member": "SbMe2(OMe)", "ωB97M-V": 283.9, "PBE0-D3(BJ)": 271.6, "r²SCAN-D4": 269.5, "ωB97M(2)": 295.5, "CCSD(T)": 293.4}, {"member": "BiMe2(OMe)", "ωB97M-V": 243.9, "PBE0-D3(BJ)": 234.6, "r²SCAN-D4": 233.2, "ωB97M(2)": 254.9, "CCSD(T)": 254.6}], "agreement": {"margin": 4.0, "all methods": {"on_each_member's_sign": {"agree": 8, "disagree": 0}, "on_each_pair's_order": {"agree": 28, "disagree": 0}}, "PBE0-D3(BJ) against ωB97M-V": {"on_each_member's_sign": {"agree": 8, "disagree": 0}, "on_each_pair's_order": {"agree": 28, "disagree": 0}, "mean_difference": -18.7, "mean_absolute_difference_as_percent_of_the_mean_size": 5.1, "mean_absolute_difference_in_changes_between_members_as_percent_of_their_mean_size": 7.4}, "r²SCAN-D4 against ωB97M-V": {"on_each_member's_sign": {"agree": 8, "disagree": 0}, "on_each_pair's_order": {"agree": 28, "disagree": 0}, "mean_difference": -22.6, "mean_absolute_difference_as_percent_of_the_mean_size": 6.1, "mean_absolute_difference_in_changes_between_members_as_percent_of_their_mean_size": 9.0}, "ωB97M(2) against ωB97M-V": {"on_each_member's_sign": {"agree": 8, "disagree": 0}, "on_each_pair's_order": {"agree": 28, "disagree": 0}, "mean_difference": 8.13, "mean_absolute_difference_as_percent_of_the_mean_size": 2.2, "mean_absolute_difference_in_changes_between_members_as_percent_of_their_mean_size": 4.2}, "CCSD(T) against ωB97M-V": {"on_each_member's_sign": {"agree": 8, "disagree": 0}, "on_each_pair's_order": {"agree": 28, "disagree": 0}, "mean_difference": 8.25, "mean_absolute_difference_as_percent_of_the_mean_size": 2.2, "mean_absolute_difference_in_changes_between_members_as_percent_of_their_mean_size": 4.4}}}, {"quantity": "the length of the bond that breaks, in Å", "methods_and_checks": ["Relaxed in PBE0-D3(BJ), in the DFT code. On 33 measured gas-phase bond lengths, PBE0-D3(BJ) is off by a mean of 0.009 Å (0.5%), and passes the marks that were set beforehand."], "members": [{"member": "BMe2(OMe)", "PBE0-D3(BJ)": 1.361}, {"member": "AlMe2(OMe)", "PBE0-D3(BJ)": 1.696}, {"member": "GaMe2(OMe)", "PBE0-D3(BJ)": 1.79}, {"member": "InMe2(OMe)", "PBE0-D3(BJ)": 2.006}, {"member": "PMe2(OMe)", "PBE0-D3(BJ)": 1.656}, {"member": "AsMe2(OMe)", "PBE0-D3(BJ)": 1.807}, {"member": "SbMe2(OMe)", "PBE0-D3(BJ)": 1.979}, {"member": "BiMe2(OMe)", "PBE0-D3(BJ)": 2.079}]}]}